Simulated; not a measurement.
{"formula": "Rh5Ir7", "space_group": "C2/m", "property": "optical response and colour of a metal", "method": {"name": "r²SCAN", "program": "dft", "known_error": "In our tests on 21 metals, its reflectance near 633 nm missed the measured one by 4 percentage points in the median, but by 19 to 28 in copper, TiN and AuAl₂, and in an earlier test by 38 in VN."}, "notes": ["The spectrum is that of independent particles, without local fields or spin–orbit coupling. The free electrons' damping isn't calculated, but taken as 0.1 eV. The transitions between bands are smeared by 0.1 eV, and their lifetimes, which would smooth peaks and dips, are left out.", "A reflectance is a flat surface's at normal incidence, and the colour is that of its mirror reflection in daylight. They and ε are means over polarisations. The film is free-standing and has that mean ε, and the sunlight is AM1.5G. The sphere is far smaller than the wavelength, and a value for a range is a mean over photon energy.", "The lowest plasmon is taken as the first energy at which ε₁ rises through zero with an ε₂ under 2, or under 5 if that zero is sharp."], "structure": {"cell": {"a": 14.072, "b": 2.707, "c": 9.991, "beta": 117.91}, "sites": [["Rh", "2a", 0, 0, 0], ["Rh", "4i", 0.166, 0, 0.4978], ["Rh", "4i", 0.3049, 0, 0.2501], ["Ir", "2d", 0, 0.5, 0.5], ["Ir", "4i", 0.0263, 0, 0.7496], ["Ir", "4i", 0.3324, 0, 0], ["Ir", "4i", 0.3617, 0, 0.7509]], "relaxed_in": "r²SCAN", "starting_structure": "a calculated one from the Alexandria database"}, "values": {"unscreened_plasma_energy_of_free_electrons_eV": 6.75, "least_unscreened_plasma_energy_over_polarisations_eV": 6.01, "polarisation_of_plasmon_and_onset": "in the direction in which the crystal conducts best", "lowest_plasmon_eV": null, "interband_onset_eV": null, "reflectance_percent": {"450 nm": 74, "550 nm": 76, "633 nm": 79, "650 nm": 80}, "permittivity_at_633_nm": {"ε1": -32, "ε2": 34}, "interband_ε2": {"0.5 eV": 168, "0.75 eV": 100, "1 eV": 83, "1.25 eV": 76, "1.5 eV": 63, "2 eV": 32, "3 eV": 20, "5 eV": 5.7}, "plasmonic_quality_−ε1/ε2_at_633_nm": 0.93, "colour_CIELAB": {"L*": 90, "a*": 1, "b*": 1, "C*": 2}, "sunlight_absorbed_by_an_opaque_piece_percent": 20, "daylight_through_a_10_nm_film_percent": 10, "width_of_hyperbolic_range_eV": 0.0, "absorption_of_a_small_sphere_in_water_um2_per_um3": {"400 to 700 nm": 6.9, "700 to 1350 nm": 1.6}, "mean_interband_ε2_from_800_to_2500_nm": 90}, "ground_state": {"method": "r²SCAN", "program": "dft", "energy_above_hull_meV_per_atom": 32, "magnetic_order": "none"}, "notes_on_the_results": {"notes": ["The free electrons' plasma energy is 6.75 eV (7.6 along b, 6.6 nearly perpendicular to the ab plane and 6.0 at 9° from a). The plasmon is given for light polarised in the direction in which the crystal conducts best. That polarisation's ε₁ first rises through zero at 9.30 eV, but with an ε₂ of 2.7 that is too damped to count as a plasmon. With such a loss a zero counts only if its width is under a fifth of its energy, and this one's width is 9.03 eV. That polarisation has no plasmon up to 24 eV.", "For light polarised in the direction in which the crystal conducts best, the ε₂ of the transitions between bands is already over 1 at 0.3 eV, the lowest energy that is looked at, so no onset is given.", "At 633 nm, depending on the polarisation, the reflectance runs from 77 to 83%, a contrast of 6 points.", "The absorption of a small sphere of it in water has no strong, clear peak between 0.5 and 5 eV, but rises to 51 μm² per μm³ by 5 eV. The sphere's plasmon needs ε₁ near −3.5 and a small ε₂."]}, "run_times": {"this_property": ["r²SCAN single point with independent-particle optics (12 atoms, 400 k-points, 223 bands, k·p interpolation between the k-points): 7.2 min on 16 vCPUs (Intel Xeon)."]}}